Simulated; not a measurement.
{"formula": "Mg8In2Ga", "space_group": "Immm", "property": "relaxed structure and formation energy", "method": {"name": "r²SCAN", "program": "dft", "known_error": "On alloys and other crystals with few anions or none in our tests, it missed measured formation enthalpies by 0.05 eV per atom and volumes by 1.5% on average. Its competing phases and elements may have used any of our builds. Put on one zero, their energies agreed within 0.13 meV per atom in nine of ten, but about one magnetic run in fifty ended in another state."}, "notes": ["A learned potential took the relaxation's first steps, and DFT finished it. No distortion of lower symmetry was looked for, except any that an order of spins or orbitals brings, so the crystal may be unstable against one.", "The hull is built from a list of measured and predicted phases of these elements, in the same method. Most of those were relaxed by a learned potential and then loosely by DFT, which in a few left the potential's cell as it was.", "The states at the Fermi level are averaged over about 0.1 eV.", "A label such as Mg1 counts that element's sites, in the structure's order.", "The formation energy is relative to hcp Mg, tetragonal In and α-Ga.", "Our list of phases has no other structure of this formula, so none was compared."], "structure": {"cell": {"a": 4.978, "b": 6.584, "c": 14.812}, "sites": [["Mg", "4g", 0, 0.2484, 0], ["Mg", "4i", 0, 0, 0.1812], ["Mg", "8l", 0, 0.2415, 0.3584], ["In", "4j", 0.5, 0, 0.3218], ["Ga", "2b", 0, 0.5, 0.5]], "relaxed_in": "r²SCAN", "before_relaxation": {"source": "a calculated one from the Alexandria database", "space_group": "Immm", "cell": {"a": 4.984, "b": 6.636, "c": 15.022}, "sites": [["Mg", "4g", 0, 0.2526, 0], ["Mg", "4i", 0, 0, 0.18], ["Mg", "8l", 0, 0.2402, 0.3585], ["In", "4j", 0.5, 0, 0.3196], ["Ga", "2b", 0, 0.5, 0.5]]}}, "values": {"formation_energy_eV_per_atom": -0.093, "energy_above_hull_meV_per_atom": 31, "cohesive_energy_eV_per_atom": 2.03, "band_gap_eV": 0.0, "states_at_fermi_level_per_eV_per_atom": 0.31, "unenhanced_sommerfeld_coefficient_mJ_per_K2_per_mol_of_atoms": 0.72, "density_g_per_cm3": 3.38, "volume_Å3_per_atom": 22.06, "magnetic_order": "none", "dimensions_of_bonding": 3, "is_polar": false, "nearest_neighbours_Å": {"Mg–Ga": 2.7, "Mg–In": 3.0, "Mg–Mg": 3.07}, "neighbours": {"Mg1": "2 Ga at 2.98 Å, 2 In at 3.12 Å and 8 Mg at 3.14 to 3.31 Å", "Mg2": "8 Mg (6 at 3.07 and 2 at 3.14 Å) and 4 In (2 at 3.25 and 2 at 3.29 Å)", "Mg3": "1 Ga at 2.70 Å, 3 In (2 at 3.00 and 1 at 3.17 Å) and 6 Mg (3 at 3.07, 1 at 3.18 and 2 at 3.26 Å)", "In": "12 Mg at 3.00 to 3.29 Å [anticuboctahedron]", "Ga": "8 Mg (4 at 2.70 and 4 at 2.98 Å) [cube]"}, "lowest_mixture_of_other_formulas": [{"formula": "Mg3In", "space_group": "Pm-3m", "share_of_atoms": 0.582, "formation_energy_eV_per_atom": -0.111, "structure_is_from": "the Materials Project"}, {"formula": "Mg5Ga2", "space_group": "Ibam", "share_of_atoms": 0.255, "formation_energy_eV_per_atom": -0.142, "structure_is_from": "the Materials Project"}, {"formula": "Mg6In2Ga", "space_group": "P-62m", "share_of_atoms": 0.164, "formation_energy_eV_per_atom": -0.145, "structure_is_from": "Alexandria"}], "energy_above_that_mixture_meV_per_atom": 31}, "notes_on_the_results": {"notes": ["No lower state came from starting with parallel or opposed spins."]}, "run_times": {"relaxation_and_ground_state": ["The learned potential PET-MAD, first guess at the structure, which DFT may not use (11 atoms): 11 s on 4 vCPUs (AMD EPYC).", "r²SCAN single point, 6 runs (11 atoms): from 6 s (240 k-points, light settings) to 27 s (144 k-points, spin-polarised, light settings) on 4 vCPUs, summing to 95 s.", "r²SCAN single point, 5 runs: from 3 s (11 atoms, 432 k-points) to 13 s (22 atoms, 72 k-points, spin-polarised, light settings) on 16 vCPUs (AMD EPYC), summing to 41 s.", "r²SCAN relaxation, 2 runs (11 atoms): 12 s (160 k-points, 8 steps) and 40 s (432 k-points, 5 steps) on 16 vCPUs.", "r²SCAN single point with band energies (11 atoms, 200 k-points, bands at 171 k-points): 7 s on 16 vCPUs (AMD EPYC).", "Together these used 34 vCPU-minutes."]}}